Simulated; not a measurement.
{"formula": "PdCu6Ge2", "space_group": "Immm", "property": "relaxed structure and formation energy", "method": {"name": "r²SCAN", "program": "dft", "known_error": "On alloys and other crystals with few anions or none in our tests, it missed measured formation enthalpies by 0.05 eV per atom and volumes by 1.5% on average. Its competing phases and elements may have used any of our builds. Put on one zero, their energies agreed within 0.13 meV per atom in nine of ten, but about one magnetic run in fifty ended in another state."}, "notes": ["A learned potential took the relaxation's first steps, and DFT finished it. No distortion of lower symmetry was looked for, except any that an order of spins or orbitals brings, so the crystal may be unstable against one.", "The hull is built from a list of measured and predicted phases of these elements, in the same method. Most of those were relaxed by a learned potential and then loosely by DFT, which in a few left the potential's cell as it was.", "In our tests the cohesive energies of 22 transition metals missed by 0.4 eV per atom on average, and a compound carries its elements' errors in proportion.", "The states at the Fermi level are averaged over about 0.1 eV.", "A label such as Cu1 counts that element's sites, in the structure's order.", "The formation energy is relative to fcc Pd (ferromagnetic in r²SCAN, unlike the real metal; the moments lower that metal by about 10 meV per Pd atom), fcc Cu and diamond Ge.", "Our list of phases has no other structure of this formula, so none was compared."], "values": {"formation_energy_eV_per_atom": 0.016, "energy_above_hull_meV_per_atom": 109, "cohesive_energy_eV_per_atom": 3.9, "band_gap_eV": 0.0, "states_at_fermi_level_per_eV_per_atom": 0.23, "unenhanced_sommerfeld_coefficient_mJ_per_K2_per_mol_of_atoms": 0.55, "density_g_per_cm3": 8.83, "volume_Å3_per_atom": 13.23, "magnetic_order": "none", "dimensions_of_bonding": 3, "is_polar": false, "nearest_neighbours_Å": {"Cu–Cu": 2.4, "Cu–Ge": 2.42, "Pd–Cu": 2.58}, "neighbours": {"Pd": "10 Cu (2 at 2.58 and 8 at 2.66 Å) and 4 Ge at 3.02 Å", "Cu1": "6 Cu (2 at 2.51 and 4 at 2.69 Å), 1 Pd at 2.58 Å and 4 Ge (2 at 2.61 and 2 at 2.62 Å)", "Cu2": "6 Cu at 2.40 to 2.69 Å, 2 Ge at 2.42 Å and 2 Pd at 2.66 Å", "Ge": "8 Cu (4 at 2.42, 2 at 2.61 and 2 at 2.62 Å) and 2 Pd at 3.02 Å"}, "shortest_distances_of_other_pairs_Å": {"Ge–Ge": 3.47}, "lowest_mixture_of_other_formulas": [{"formula": "Cu", "share_of_atoms": 0.667}, {"formula": "PdGe", "space_group": "Pnma", "share_of_atoms": 0.222, "formation_energy_eV_per_atom": -0.418, "structure_is_from": "the Materials Project"}, {"formula": "Ge", "share_of_atoms": 0.111}], "energy_above_that_mixture_meV_per_atom": 109}, "structure": {"cell": {"a": 4.017, "b": 4.935, "c": 12.012}, "sites": [["Pd", "2a", 0, 0, 0], ["Cu", "4i", 0, 0, 0.215], ["Cu", "8l", 0, 0.2572, 0.3953], ["Ge", "4j", 0.5, 0, 0.3556]], "relaxed_in": "r²SCAN", "before_relaxation": {"source": "a calculated one from the Alexandria database", "space_group": "Immm", "cell": {"a": 4.098, "b": 4.961, "c": 12.155}, "sites": [["Pd", "2a", 0, 0, 0], ["Cu", "4i", 0, 0, 0.2149], ["Cu", "8l", 0, 0.2567, 0.3952], ["Ge", "4j", 0.5, 0, 0.359]]}}, "notes_on_the_results": {"notes": ["No lower state came from starting with parallel spins."]}, "run_times": {"relaxation_and_ground_state": ["The learned potential PET-MAD, first guess at the structure, which DFT may not use (9 atoms): 10 s on 4 vCPUs (AMD EPYC).", "r²SCAN single point, 5 runs (9 atoms): from 8 s (240 k-points, spin-polarised, light settings) to 28 s (768 k-points) on 4 vCPUs, summing to 80 s.", "r²SCAN relaxation, 2 runs (9 atoms): 12 s (320 k-points, 6 steps) and 20 s (768 k-points, 5 steps) on 16 vCPUs (Intel Xeon).", "r²SCAN single point with band energies (9 atoms, 432 k-points, bands at 306 k-points): 19 s on 16 vCPUs (Intel Xeon).", "Together these used 20 vCPU-minutes."]}}